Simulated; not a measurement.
{"formula": "ScCo3B", "space_group": "Pm-3m", "property": "electric field gradients and quadrupole couplings", "method": {"name": "r²SCAN", "program": "dft", "known_error": "In our tests on 74 crystals, none a known magnet or with a U, 83 quadrupole couplings lay typically 10% from the measured ones, but small ones can be far off, and in four salts with nearly degenerate d orbitals Fe's Mössbauer splittings were mostly 1.6 to 3 times too large."}, "notes": ["The gradients are for atoms at rest. Vzz is the tensor's principal value of largest size. A coupling is the size of eQVzz/h, for the isotope's tabulated quadrupole moment Q (Stone, IAEA, INDC(NDS)-0833, 2021).", "The remaining notes are on the crystal's structure and ground state.", "r²SCAN puts the magnetic metals Cr, Fe and Co too low in energy beside many of their compounds, so one that has been made can seem unstable, most of all where that element is among its competing phases.", "r²SCAN can give a metal moments that are too large, or that the real one lacks, and can choose the wrong order."], "caution": "Some of these results are doubtful; see the notes after them.", "values": {"sites": {"Sc": {"Vzz_1e21_V_per_m2": 0.69, "asymmetry": 0.0, "isotope": "45Sc", "quadrupole_coupling_size_MHz": 3.65, "highest_NQR_line_MHz": 0.782}, "Co": {"Vzz_1e21_V_per_m2": -7.33, "asymmetry": 0.12, "Vzz_axis": "along ⟨100⟩ (towards a neighbouring B)", "isotope": "59Co", "quadrupole_coupling_size_MHz": 74.4, "highest_NQR_line_MHz": 15.9}, "B": {"Vzz_1e21_V_per_m2": 0.05, "asymmetry": 0.0, "isotope": "11B", "quadrupole_coupling_size_MHz": 0.049, "highest_NQR_line_MHz": 0.024}}}, "structure": {"cell": {"a": 3.849}, "sites": [["Sc", "1a", 0, 0, 0], ["Co", "3c", 0, 0.5, 0.5], ["B", "1b", 0.5, 0.5, 0.5]], "relaxed_in": "r²SCAN", "starting_structure": "a calculated one from the Alexandria database"}, "ground_state": {"method": "r²SCAN", "program": "dft", "energy_above_hull_meV_per_atom": 97, "magnetic_order": "ferrimagnetic", "kind_of_order_is_decided_in_this_method": false}, "notes_on_the_results": {"notes": ["Among the atoms of Co, Vzz lies along 3 different directions.", "By Löwdin's projections, Co's d orbitals hold 7.86 electrons, and dxy + dx²−y² − (dxz + dyz)/2 − dz² is +0.05, with z along the axis of Vzz. These counts move charge from anions to cations, so they compare only between sites with like neighbours, and to about 0.03 electron. A positive imbalance makes Vzz more positive, but uneven p orbitals, which aren't counted, often outweigh it.", "At Sc and B, a coarser mesh of k-points may change the gradient by up to a quarter, or by 0.04 × 10²¹ V/m² where it is small.", "The gradients are those of the magnetic state, whose order, uneven filling of the orbitals or slight distortion can give a site a gradient or an asymmetry that the structure's symmetry forbids. Where it makes a site's atoms differ, the largest is given. Vzz runs from −7.33 to −2.52 at Co and from −0.04 to +0.05 at B. An NQR line leaves out the hyperfine field of that order, which would split it.", "The remaining notes are on the crystal's structure and ground state.", "The magnetic order is undecided, since the lowest states are too close to rank with confidence.", "In its magnetic order, a distortion strains the crystal by up to 0.8%, which is averaged out in the structure that is given."]}, "run_times": {"this_property": ["r²SCAN single point with electric field gradients, 2 runs (10 atoms, spin-polarised): 52 s (1,620 k-points) and 3.0 min (3,388 k-points) on 16 vCPUs (Intel Xeon).", "r²SCAN single point (10 atoms, 1,024 k-points, spin-polarised): 49 s on 16 vCPUs (Intel Xeon).", "Together these used 75 vCPU-minutes."]}}